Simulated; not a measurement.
{"formula": "Mn2O(PO4)", "space_group": "C2/c", "property": "band gap and magnetic moments under pressure", "method": {"name": "r²SCAN+U (U = 1.7 eV on Mn), from cells of slightly less and more volume with the shape and atoms relaxed, at 0 K", "program": "dft", "known_error": "In our tests of r²SCAN on nine mostly stiff crystals without moments, the gap's dE/d ln V was on average 1.0 eV from the measured one and its dE/dP 7 meV per GPa, though a soft crystal's error per GPa can be many times that, and those tests say nothing of a magnet's slopes."}, "notes": ["The remaining notes are on the crystal's structure and ground state.", "In our tests on oxides of divalent Mn or Ni, the gap in r²SCAN with a U was mostly too narrow, by up to 1.8 eV.", "r²SCAN+U can choose the wrong magnetic order, or give one to a crystal that really has none."], "caution": "Some of these results are doubtful; see the notes after them.", "structure": {"cell": {"a": 8.055, "b": 7.564, "c": 7.064, "beta": 120.86}, "sites": [["Mn", "4a", 0, 0, 0], ["Mn", "4c", 0.25, 0.25, 0], ["P", "4e", 0, 0.369, 0.25], ["O", "4e", 0, 0.9008, 0.25], ["O", "8f", 0.0375, 0.2461, 0.0995], ["O", "8f", 0.1798, 0.4838, 0.3771]], "relaxed_in": "r²SCAN+U (U = 1.7 eV on Mn)", "starting_structure": "a calculated one from the Materials Project"}, "values": {"gap_slope_with_pressure_meV_per_GPa": -9.4, "gap_slope_with_log_volume_eV": 1.23, "least_direct_gap_slope_with_log_volume_eV": null, "log_moment_slope_with_log_volume": 0.2, "hydrostatic_bulk_modulus_GPa": 131}, "ground_state": {"method": "r²SCAN+U", "program": "dft", "energy_above_hull_meV_per_atom": 21, "band_gap_eV": 0.78, "magnetic_order": "antiferromagnetic"}, "notes_on_the_results": {"notes": ["With 2% less and more volume (steps of 0.02 in ln V), and the shape and atoms relaxed, in the same magnetic order, the pressure changes by +2.70 and −2.53 GPa, which is a bulk modulus of 131 GPa. Each 1% of volume changes a by 0.44%, b by 0.12% and c by 0.33%, and the angles too.", "The r²SCAN+U gap changes by −23 meV when squeezed and by +26 meV when stretched, so dE/d ln V is 1.23 eV and dE/dP is −9.4 meV per GPa.", "The least direct gap changes by −22 meV when squeezed and by +7 meV when stretched. Those make no single slope. The squeezed side alone gives a dE/d ln V of 1.10 eV and the stretched side 0.33, and neither counts as a result.", "The integral of the spin density's size, which is 1.11 μB per atom, changes by −0.41% when squeezed and by +0.40% when stretched, so d ln m/d ln V is 0.20.", "The remaining notes are on the crystal's structure and ground state.", "Another structure of this formula, one from the Materials Project in space group P-1, lies 20 meV per atom below the crystal.", "In rougher runs, whose k-points may differ, another magnetic order lies only 1.6 meV per Mn below the one that is given, and has a gap in r²SCAN+U that is about 0.3 eV wider.", "In its magnetic order, a distortion shifts atoms by up to 0.01 Å, which is averaged out in the structure that is given."]}, "run_times": {"this_property": ["r²SCAN+U relaxation in a fixed cell, 7 runs (32 atoms, 120 k-points, spin-polarised): from 31 s (1 step) to 3.9 min (6 steps) on 16 vCPUs, summing to 18 min.", "r²SCAN+U single point with band energies, 3 runs (32 atoms, 120 k-points, spin-polarised): from 65 s to 93 s (both of those: bands at 26 k-points) on 16 vCPUs (Intel Xeon), summing to 4.0 min.", "Together these used 5.8 vCPU-hours."]}}